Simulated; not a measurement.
{"material": "amorphous Si₅₂B₄₈ oxide", "nominal_atomic_percent": {"B": 17.39, "O": 63.77, "Si": 18.84}, "how_its_cells_were_made": "The learned potential PET-MAD-S 1.6 cooled 6 melts of about 101 atoms (starting temperature 4300 to 4500 K) at 120 K/ps, with its pressure corrected to DFT's, to 45% of their starting temperature, and then to 300 K in a few ps. VASP, in r²SCAN+rVV10 without spin, then relaxed each glass's atoms and volume at 0 K. Springs kept the hot anions from pairing. So fast a quench leaves more disorder than a real glass has, and the composition may really crystallise or unmix.", "caution": "Some of these results are doubtful; see the notes after them.", "cell": "Number 5 of 6. One cell's values scatter about the glass's.", "atoms_in_the_cell": {"B": 18, "O": 65, "Si": 19}, "structure": {"method": "A learned potential's quench, last relaxed in r²SCAN+rVV10 by our DFT code.", "cubic_cell_side_angstrom": 11.342, "positions_angstrom": {"B": [[10.39, 9.12, 6.85], [11.1, 7.77, 1.39], [8.26, 10.76, 10.32], [10.0, 8.73, 3.31], [0.75, 9.35, 8.47], [6.77, 8.88, 11.02], [2.25, 4.87, 1.96], [4.81, 8.25, 9.69], [10.22, 4.12, 9.8], [10.69, 11.17, 7.95], [6.39, 9.78, 4.69], [8.51, 8.82, 5.29], [1.68, 1.21, 5.98], [4.07, 0.94, 6.12], [2.78, 9.7, 9.8], [1.42, 5.44, 4.29], [6.79, 3.49, 0.99], [5.56, 4.19, 4.89]], "O": [[8.89, 5.57, 3.54], [4.32, 7.9, 2.47], [9.81, 5.43, 6.02], [3.41, 4.42, 1.38], [7.66, 2.55, 0.55], [1.09, 10.72, 2.13], [2.88, 0.81, 5.45], [4.2, 10.54, 2.36], [0.05, 8.54, 7.6], [7.22, 9.14, 5.59], [0.21, 10.57, 8.82], [11.31, 4.86, 10.15], [2.35, 10.85, 10.35], [4.12, 1.24, 7.46], [8.88, 0.49, 10.96], [1.01, 8.15, 1.8], [4.05, 9.31, 10.1], [6.83, 10.88, 3.99], [10.31, 10.5, 6.81], [9.58, 1.23, 4.63], [6.17, 8.37, 9.89], [7.09, 4.16, 2.14], [2.5, 9.17, 3.8], [8.01, 10.8, 8.97], [7.84, 2.06, 9.19], [6.67, 6.7, 2.66], [4.6, 3.48, 5.18], [0.71, 1.65, 5.17], [3.81, 4.82, 10.09], [2.67, 1.37, 2.69], [9.98, 8.19, 2.05], [1.84, 5.25, 5.57], [9.83, 3.08, 10.6], [7.85, 0.83, 6.72], [10.03, 0.98, 8.26], [6.57, 4.96, 4.59], [7.21, 2.15, 4.58], [9.54, 4.44, 8.64], [10.57, 3.63, 4.21], [8.82, 8.77, 3.96], [5.2, 0.69, 5.45], [0.26, 3.99, 7.22], [11.16, 9.22, 3.88], [5.66, 3.71, 0.26], [5.35, 1.49, 2.83], [9.43, 8.4, 6.23], [1.52, 1.24, 7.35], [4.0, 1.04, 0.49], [7.86, 9.69, 11.05], [2.29, 5.09, 3.31], [5.11, 9.29, 4.53], [1.11, 5.04, 1.23], [5.07, 6.26, 0.56], [6.3, 8.55, 0.91], [9.07, 3.06, 6.46], [2.79, 1.99, 9.64], [4.23, 7.16, 9.11], [2.79, 3.48, 7.41], [2.18, 5.81, 8.09], [1.98, 6.56, 10.57], [0.17, 5.99, 4.02], [10.94, 6.94, 0.32], [1.96, 8.96, 8.97], [11.33, 1.71, 2.65], [1.37, 1.4, 0.44]], "Si": [[8.39, 0.86, 8.23], [8.44, 1.84, 5.6], [10.89, 2.05, 4.16], [10.0, 4.23, 7.11], [6.12, 1.0, 4.18], [0.68, 5.83, 11.22], [4.07, 0.79, 2.1], [1.25, 0.98, 2.0], [2.81, 2.0, 8.04], [8.56, 2.07, 10.66], [10.17, 5.18, 4.45], [4.47, 4.79, 0.22], [5.58, 7.33, 1.65], [1.74, 4.65, 7.06], [2.66, 0.99, 10.89], [7.34, 5.34, 3.19], [3.04, 6.11, 9.42], [4.05, 9.25, 3.31], [1.15, 9.33, 2.93]]}}, "density": {"method": "The volume that VASP's r²SCAN+rVV10 gave after the learned potential's quench.", "known_error": "It was 4% from the measured density (root mean square) in 45 oxide glasses and dense films.", "g_per_cm3": 2.01}, "thermal_conductivity": {"method": "Calculated by the harmonic theory of Allen and Feldman, in r²SCAN+rVV10 without spin, by our plane-wave PAW DFT code. That relaxed the cell's atoms again at its volume, to 0.003 eV/Å, and found its force constants by perturbation theory, at 500 eV and Γ. They were interpolated to 4×4×4 wavevectors, with the long-ranged forces of the Born charges. A mode's diffusivity sums its couplings to the others by the heat flux, and we gave that sum's delta function a Gaussian's standard deviation of 1.7 meV, which is four spacings of the lower half of the modes. The modes have Bose–Einstein statistics, and the structure is frozen at every temperature. Anharmonicity, the long free paths of sound waves, any electrons' heat and a film's interfaces are left out.", "known_error": "It usually reads low, and it failed its check on films. For about 55 bulk oxide glasses at room temperature, it gave a median 0.8 of the measured value, and 0.65 to 1.1 for eight in ten. About a quarter of those were measured as diffusivities, which we multiplied by our own heat capacities. For 19 oxide and nitride films the median was 0.8 too, but that range was 0.5 to 1.6, and it predicted the changes between one laboratory's films no better than assuming none. In–Zn and In–Ga–Zn oxides read 0.45 to 0.75, and no oxide of Hf or Zr could be checked. Other temperatures are nearly unchecked, and the cold values can be much lower still, as Si₃N₄'s was at 100 K.", "at_300_k_w_per_m_k": 0.683, "along_x_y_and_z_at_300_k_w_per_m_k": [0.751, 0.498, 0.799], "by_temperature_w_per_m_k": {"100 K": 0.344, "150 K": 0.467, "200 K": 0.557, "250 K": 0.627, "300 K": 0.683, "400 K": 0.765, "500 K": 0.822, "600 K": 0.862}}, "dielectric_response": {"method": "Perturbation theory in r²SCAN+rVV10 by our DFT code, on a shifted 2×2×2 mesh, with the ions' part from the harmonic modes at Γ. One soft mode can dominate that part in a cell.", "known_error": "These weren't themselves checked against measurements. In 356 oxide cells both constants were a median 2% above those of a method in VASP, whose static constant erred by about 25% against measured oxides. That one was 1.6 to 1.8 times too high for five of nine films with much La or Zr, and only 0.4 to 0.6 of the four highest measured constants, those of Nb₂O₅, SrTa₂O₆, LaLuO₃ and a bismuth borate.", "electronic_dielectric_constant": 2.1, "static_dielectric_constant": 3.47, "mean_born_charges_e": {"B": 2.15, "O": -1.53, "Si": 3.19}}, "notes_on_the_results": {"caution": ["In this cell, as last relaxed in r²SCAN+rVV10 by our DFT code, boron has only two neighbours within 2 Å at 1 of 18 sites. The learned potential's fast quench often leaves such atoms, which a real glass needn't have. In r²SCAN+rVV10, cells with them typically have a harmonic mode at 1,800 to 2,100 cm⁻¹, which cells without them lack."]}, "run_times": ["r²SCAN+rVV10 relaxation, perturbation theory with a field and Allen–Feldman sums in our DFT code (102 atoms): 466 s on 16 vCPUs (AMD EPYC)."]}